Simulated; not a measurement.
{"formula": "BaHfF6", "space_group": "Cmme", "property": "point defect", "of": {"defect": "interstitial H"}, "method": {"name": "HSE06 supercell at one k-point, with the atoms held where r²SCAN left them after a search in PBEsol, and corrected for its size", "program": "VASP 6.6.1, with our DFT code for the band gap and the permittivities, and pydefect 0.10.1 for the correction", "known_error": "Hydrogen's levels were 0.09 eV from measured ones on average in eight semiconductors, though in wide gaps it came out deep where a shallow state is also seen."}, "notes": ["Charges from +1 to −1 were calculated, in a supercell of 96 atoms whose images lie 10.9 Å apart. There, at one mean-value k-point, away from Γ, VASP relaxed twelve defect structures with PBEsol, and then, with r²SCAN, the best at each charge that the defect held. A relaxation stops, often at its first step in the second functional, once it is predicted to gain under 4 meV more in the first or 8 meV in the second, and that gain is counted. One that runs out of steps may have up to 50 meV left. The size correction (after Kumagai and Oba) uses a static permittivity of 8.2 to 13.3 by axis.", "Only its likeliest places were calculated, so a lower one may have been missed. Only the nearest neighbours are listed, so longer bonds may be left out.", "The remaining notes are on the crystal's structure and ground state.", "The gap of a halide in r²SCAN is typically 25 to 35% too narrow, by our tests.", "With spin–orbit coupling a gap in r²SCAN is usually too narrow, so it needn't be nearer the real one than the gap without."], "caution": "Some of these results are doubtful; see the notes after them.", "values": {"host_band_gap_eV": 9.53, "stable_charges": [1, -1], "transition_levels": [{"charges": "+1/-1", "above_valence_band_eV": 6.39, "below_conduction_band_eV": 3.14}]}, "structure": {"cell": {"a": 7.578, "b": 11.487, "c": 5.459}, "sites": [["Ba", "4g", 0, 0.25, 0.4375], ["Hf", "4a", 0.25, 0, 0], ["F", "8m", 0, 0.0656, 0.1571], ["F", "16o", 0.1922, 0.1259, 0.7525]], "relaxed_in": "r²SCAN", "starting_structure": "a calculated one from the Materials Project"}, "ground_state": {"method": "r²SCAN", "program": "our DFT code", "energy_above_hull_meV_per_atom": 9, "magnetic_order": "none"}, "notes_on_the_results": {"notes": ["VASP then ran HSE06 on three of the defect's structures and on the perfect cell, with the atoms held. Those are the states that were stable in r²SCAN or might become so, and the hybrid hasn't tested any other charge. The valence-band top is the perfect cell's highest level, moved by r²SCAN's step from its k-point to the true top, and the gap of 9.5 eV is HSE06's by our DFT code. These values leave out spin–orbit coupling, which narrows the ground state's gap by 0.13 eV.", "As the Fermi level rises through the gap, the defect's charge goes from +1 to −1. (+1/−1) lies 6.39 eV above the valence-band top and 3.14 eV below the conduction-band bottom. It takes more than one electron at once (negative U), and there the charge 0 lies 0.68 eV higher.", "Counting from the valence-band top, the study from r²SCAN's energies, in the same gap, has (+1/−1) at 6.21 eV.", "At a charge of +1, it has 1 F at 0.99 Å, and one F atom has moved 1.5 Å towards it. At a charge of −1, it has 1 Hf at 1.89 Å and 1 F at 2.25 Å, and one F atom has moved 0.9 Å away from it.", "HSE06 often makes so wide a gap too narrow, by a few tenths of an eV or, in the widest, by over 2 eV, so levels may lie further from one edge or both than is given, and one just inside the true gap may be missed.", "The remaining notes are on the crystal's structure and ground state.", "The crystal lies 9 meV per atom above another structure of this formula, one built by analogy with a form of BaZrF₆, in space group P2_1/c."]}, "run_times": {"this_property": ["Our DFT code, r²SCAN single point (16 atoms, 48 k-points): 10 s on 4 vCPUs (AMD EPYC).", "Our DFT code, HSE06 single point with band energies (16 atoms, 36 k-points, bands at 4 k-points): 68 s on 16 vCPUs (AMD EPYC).", "Our DFT code, r²SCAN single point with band energies (16 atoms, 90 k-points, bands at 4 k-points): 14 s on 4 vCPUs (AMD EPYC).", "Our DFT code, r²SCAN DFPT Γ-point phonons, permittivity and Born charges with their ground state (16 atoms, 48 k-points, further k-points of its own for the field's response): 31 s on 16 vCPUs (AMD EPYC).", "pydefect, finite-size charge corrections, 14 runs: 2 to 3 s each on 4 vCPUs, summing to 35 s.", "Its runs, timed or not, include those on the perfect crystal, and the semilocal search for the defect's structures."]}}